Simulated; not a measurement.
{"formula": "Sc8MnZn2", "space_group": "C2/m", "property": "magnetic moments under pressure", "method": {"name": "r²SCAN, from cells of slightly less and more volume with the shape and atoms relaxed, at 0 K", "program": "dft", "known_error": "In our tests of r²SCAN on three strongly magnetic metals, the net moment's fall with pressure was within 12% of the measured one in two of them, but three times too small in YFe₂, and in 29 crystals whose d ln m/d ln V was 1 or more, another meta-GGA found no magnetic order in half, and typically differed by a factor of two in the rest."}, "notes": ["The remaining notes are on the crystal's structure and ground state.", "r²SCAN can give a metal moments that are too large, or that the real one lacks, and can choose the wrong order."], "structure": {"cell": {"a": 16.041, "b": 4.83, "c": 6.49, "beta": 110.33}, "sites": [["Sc", "4i", 0.0934, 0, 0.4545], ["Sc", "4i", 0.1666, 0, 0.9629], ["Sc", "4i", 0.3097, 0, 0.7103], ["Sc", "4i", 0.4754, 0, 0.2239], ["Mn", "2a", 0, 0, 0], ["Zn", "4i", 0.3182, 0, 0.3038]], "relaxed_in": "r²SCAN", "starting_structure": "a calculated one from the Alexandria database"}, "values": {"log_moment_slope_with_log_volume": 1.03, "hydrostatic_bulk_modulus_GPa": 62.1}, "ground_state": {"method": "r²SCAN", "program": "dft", "energy_above_hull_meV_per_atom": 61, "magnetic_order": "antiferromagnetic"}, "notes_on_the_results": {"notes": ["With 2% less and more volume (steps of 0.02 in ln V), and the shape and atoms relaxed, in the same magnetic order, the pressure changes by +1.29 and −1.20 GPa, which is a bulk modulus of 62.1 GPa. Each 1% of volume changes a by 0.34%, b by 0.28% and c by 0.38%, and the angles too.", "The integral of the spin density's size, which is 0.56 μB per atom, changes by −2.11% when squeezed and by +1.99% when stretched, so d ln m/d ln V is 1.03."]}, "run_times": {"this_property": ["r²SCAN relaxation in a fixed cell, 11 runs (22 atoms, 216 k-points, spin-polarised): from 2.1 min (2 steps) to 3.5 min (4 steps) on 16 vCPUs, summing to 30 min."]}}